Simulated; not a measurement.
{"material": "amorphous Si₈₇Li₁₃ oxide", "family": "silicate glasses and oxynitrides", "design": {"base": "Si", "second": "Li", "second_percent": 13, "third": null, "third_percent": 0, "fourth": null, "fourth_percent": 0, "nitrogen": 0}, "nominal_atomic_percent": {"Li": 4.63, "O": 64.35, "Si": 31.02}, "method": "One cell of this glass, which learned potentials quenched from the melt and DFT then relaxed. One cell's values scatter about the glass's. Springs kept the hot anions from pairing. So fast a quench leaves more disorder than a real glass has, and the composition may really crystallise or unmix. VASP then calculated the cells in r²SCAN+rVV10 at one k-point, without spin. A cell counts as relaxed if no force is over 0.15 eV/Å. A learned potential proposes how the ions follow a strain or a field, and directions in which it slides are pinned. That can leave one cell's modulus a fifth too high. The moduli are Voigt's averages, an upper bound. Neighbours are counted within 1.32 times the cation's usual distance to its three nearest anions, and their means are over the cations. The mean bond length averages each kind of bond's median. The formation energy is from the elements' crystals and molecules, whose runs had their own cutoff and k-meshes, with no correction. The electrons' responses are plain r²SCAN's. The spectrum is of independent electrons on a finer mesh, with the empty bands raised by HSE06's shift. Tauc's line is fitted where α is 30,000 to 200,000 per cm, and no gap is given where it ends well below the cells' lowest transitions. The index is at 633 nm, from ε∞ in a finite field, with that spectrum's dispersion.", "check_against_measurements": {"summary": "Against measurements on dense films and bulk glasses of oxides and oxynitrides, this method's mean error, and its root-mean-square error in a change, were: density 1% low and 5% (45 cases); Young's modulus 18% low and 21% (29 cases); index 1% high and 3% (34 cases); dielectric constant κ 3% low and 37% (76 cases); Tauc gap 13% low and 23% (31 cases, and 1 with no value). Over amorphous materials of all sorts, they were 1% high and 2% for 50 bond lengths, and 1% high and 13% for 53 coordination numbers. No formation energy or thermal conductivity was compared.", "properties": {"density": {"bar": "met", "least_change_taken_as_resolved": "12%"}, "Young's modulus": {"bar": "missed, with an error in a change of 21% (23% among films), against a bar of 11% and 64% for predicting no change", "least_change_taken_as_resolved": "26%"}, "refractive index": {"bar": "missed, with an error in a change of 4.1% among films, against a bar of 3.5% and 19% for predicting no change", "least_change_taken_as_resolved": "7%"}, "dielectric constant κ": {"bar": "missed, with an error in a change of 37% (45% among films), against a bar of 15% and 90% for predicting no change", "least_change_taken_as_resolved": "45%"}, "Tauc gap": {"bar": "missed, with an error in a change of 23%, against a bar of 9% and 39% for predicting no change", "least_change_taken_as_resolved": "26%"}, "mean bond length": {"bar": "missed, with an error in a change of 2.7% among films, against a bar of 2% and 22% for predicting no change", "least_change_taken_as_resolved": "4%"}, "mean coordination number": {"bar": "missed, with an error in a change of 13% (15% among films), against a bar of 10% and 69% for predicting no change", "least_change_taken_as_resolved": "17%"}}}, "atoms_in_the_cell": {"Li": 4, "O": 64, "Si": 31}, "density_g_per_cm3": 2.234, "youngs_modulus_gpa": 47.038, "mean_coordination": 3.971, "mean_bond_length_angstrom": 1.664, "formation_energy_ev_per_atom": -2.955, "static_dielectric_constant": 4.435, "refractive_index": 1.474, "tauc_gap_ev": 7.699, "bulk_modulus_gpa": 15.199, "shear_modulus_gpa": 23.897, "electronic_dielectric_constant": 2.151, "hse06_gap_between_levels_at_gamma_ev": 5.483, "failures": [], "structure_from_the_learned_potential": {"cubic_cell_side_angstrom": 11.338, "positions_angstrom": {"Li": [[9.847, 11.225, 3.515], [6.867, 6.608, 8.145], [10.662, 10.225, 1.052], [6.577, 10.34, 2.805]], "O": [[8.045, 3.823, 2.776], [2.043, 10.955, 4.456], [6.589, 1.817, 1.935], [4.588, 7.163, 9.769], [3.67, 5.451, 0.317], [5.291, 8.912, 7.709], [4.539, 8.285, 5.227], [3.507, 7.554, 2.921], [8.883, 7.998, 4.801], [6.037, 1.464, 10.663], [0.324, 8.558, 9.25], [8.981, 6.56, 0.066], [9.838, 1.301, 6.887], [5.093, 9.653, 10.237], [10.405, 2.581, 1.327], [9.924, 3.878, 7.132], [3.712, 2.838, 0.992], [9.549, 9.098, 10.743], [0.429, 10.96, 6.464], [0.06, 10.847, 10.613], [7.931, 7.601, 9.161], [6.669, 10.82, 0.827], [1.289, 1.998, 5.504], [6.177, 2.543, 8.283], [1.266, 7.042, 7.356], [1.169, 4.658, 6.089], [10.576, 1.967, 10.133], [8.873, 5.376, 4.722], [2.471, 9.869, 2.106], [11.055, 4.954, 0.35], [4.906, 3.749, 10.197], [1.425, 3.566, 1.852], [9.328, 10.329, 5.838], [2.335, 1.12, 2.439], [6.803, 9.475, 5.597], [2.889, 0.46, 6.868], [4.716, 5.737, 4.326], [2.028, 6.564, 9.8], [1.351, 1.035, 8.859], [5.67, 3.358, 3.852], [2.883, 8.808, 8.74], [7.72, 2.758, 6.258], [4.993, 9.191, 1.562], [10.018, 10.464, 8.401], [3.952, 1.434, 9.162], [7.628, 4.746, 8.014], [7.127, 8.382, 0.24], [9.397, 6.486, 7.009], [2.986, 7.968, 0.4], [0.084, 10.934, 2.574], [2.596, 2.985, 7.535], [6.484, 6.914, 6.44], [5.841, 4.269, 1.342], [1.559, 1.619, 0.025], [10.58, 4.617, 2.933], [8.497, 1.217, 0.192], [8.244, 10.26, 3.507], [3.35, 3.593, 5.05], [5.527, 4.191, 6.364], [9.998, 5.369, 9.267], [2.416, 6.713, 5.073], [11.149, 6.719, 5.151], [9.702, 2.836, 4.657], [8.822, 3.831, 10.983]], "Si": [[4.825, 4.249, 4.91], [8.27, 9.5, 4.907], [5.838, 8.312, 6.257], [4.492, 8.664, 9.058], [4.535, 4.099, 0.397], [9.543, 2.412, 11.3], [9.336, 2.668, 6.237], [3.333, 6.735, 10.747], [9.688, 5.236, 10.839], [3.461, 8.657, 1.778], [2.086, 3.336, 6.022], [1.642, 11.038, 2.876], [6.937, 1.041, 0.562], [11.23, 3.964, 1.625], [2.249, 2.266, 1.34], [9.543, 6.688, 5.412], [6.529, 3.349, 2.497], [2.729, 1.477, 8.126], [1.151, 6.282, 5.933], [5.251, 2.306, 9.556], [10.225, 11.075, 6.916], [5.947, 9.462, 0.264], [9.231, 5.148, 7.872], [9.278, 4.152, 3.772], [6.747, 3.606, 7.22], [3.829, 7.09, 4.427], [8.361, 7.883, 10.618], [1.626, 7.75, 8.749], [0.563, 1.037, 10.25], [10.628, 9.699, 9.679], [1.664, 0.414, 5.788]]}}, "structure_relaxed_by_dft": {"cubic_cell_side_angstrom": 11.264, "positions_angstrom": {"Li": [[9.76, 0.357, 3.359], [6.866, 6.681, 8.011], [10.55, 10.081, 1.179], [6.581, 10.463, 2.951]], "O": [[8.026, 3.783, 2.73], [2.02, 10.789, 4.44], [6.551, 1.785, 1.926], [4.574, 7.109, 9.668], [3.667, 5.42, 0.301], [5.288, 8.835, 7.595], [4.421, 8.187, 5.167], [3.366, 7.496, 2.846], [8.827, 8.014, 4.68], [6.102, 1.453, 10.556], [0.317, 8.482, 9.223], [8.908, 6.478, 0.105], [9.739, 1.282, 6.822], [5.08, 9.592, 10.132], [10.383, 2.568, 1.382], [9.85, 3.871, 7.074], [3.766, 2.818, 1.021], [9.506, 9.018, 10.788], [0.349, 10.815, 6.414], [0.132, 10.725, 10.693], [7.93, 7.587, 9.118], [6.613, 10.726, 0.857], [1.253, 1.913, 5.476], [6.144, 2.521, 8.171], [1.2, 7.007, 7.259], [1.109, 4.573, 6.07], [10.567, 1.914, 10.115], [8.753, 5.358, 4.675], [2.342, 9.81, 2.017], [11.026, 4.908, 0.335], [4.882, 3.701, 10.102], [1.481, 3.568, 1.891], [9.078, 10.115, 6.138], [2.406, 1.122, 2.507], [6.65, 9.452, 5.323], [2.851, 0.361, 6.836], [4.653, 5.68, 4.2], [2.024, 6.458, 9.657], [1.378, 0.932, 8.86], [5.628, 3.315, 3.805], [2.865, 8.732, 8.626], [7.66, 2.791, 6.147], [4.873, 9.129, 1.518], [9.997, 10.505, 8.519], [3.974, 1.355, 9.099], [7.559, 4.755, 7.943], [7.05, 8.288, 0.274], [9.32, 6.492, 6.946], [2.893, 7.915, 0.317], [0.058, 11.012, 2.581], [2.575, 2.896, 7.494], [6.533, 6.926, 6.265], [5.871, 4.265, 1.294], [1.62, 1.6, 0.086], [10.54, 4.652, 2.921], [8.512, 1.145, 0.274], [8.326, 10.441, 3.589], [3.296, 3.538, 5.005], [5.456, 4.215, 6.299], [9.936, 5.346, 9.206], [2.355, 6.567, 4.994], [11.029, 6.648, 5.064], [9.675, 2.821, 4.596], [8.788, 3.762, 10.923]], "Si": [[4.76, 4.211, 4.838], [8.229, 9.52, 4.893], [5.779, 8.277, 6.098], [4.477, 8.606, 8.948], [4.548, 4.078, 0.376], [9.533, 2.361, 0.011], [9.274, 2.661, 6.175], [3.305, 6.672, 10.626], [9.638, 5.177, 10.776], [3.342, 8.602, 1.705], [2.042, 3.261, 5.989], [1.618, 10.992, 2.871], [6.931, 1.003, 0.565], [11.213, 3.961, 1.64], [2.306, 2.258, 1.394], [9.423, 6.689, 5.34], [6.505, 3.328, 2.463], [2.727, 1.39, 8.09], [1.085, 6.194, 5.865], [5.257, 2.263, 9.466], [10.107, 10.982, 6.974], [5.882, 9.384, 0.27], [9.164, 5.15, 7.811], [9.234, 4.155, 3.734], [6.687, 3.618, 7.131], [3.733, 7.007, 4.33], [8.311, 7.817, 10.6], [1.598, 7.68, 8.656], [0.621, 0.977, 10.268], [10.59, 9.631, 9.731], [1.616, 0.323, 5.767]]}}, "run_times": ["melt and quench on the learned potential PET-MAD-S 1.6 (with VASP's single points, to correct its pressure), 6 runs (99 to 102 atoms): 6,910 to 7,664 s each on 4 vCPUs (AMD EPYC).", "r²SCAN+rVV10 relaxation in VASP, 6 runs (99 to 102 atoms): 218 to 814 s each on 16 vCPUs (AMD EPYC, Intel Xeon).", "r²SCAN response to a field in VASP, 4 runs (99 to 102 atoms): 587 to 1,632 s each on 16 vCPUs (AMD EPYC, Intel Xeon).", "r²SCAN response to a field in VASP (again, by damped steps, as the Born charges had missed their sum rule), 4 runs (99 to 102 atoms): 916 to 2,274 s each on 16 vCPUs (AMD EPYC, Intel Xeon).", "r²SCAN+rVV10 force constants in VASP, 4 runs (99 to 102 atoms): 492 to 1,027 s each on 16 vCPUs (AMD EPYC, Intel Xeon).", "r²SCAN+rVV10 elastic constants in VASP, 6 runs (99 to 102 atoms): 599 to 1,128 s each on 16 vCPUs (AMD EPYC, Intel Xeon).", "HSE06 levels in VASP, 4 runs (99 to 102 atoms): 113 to 153 s each on 16 vCPUs (AMD EPYC, Intel Xeon).", "r²SCAN optical spectrum in VASP, 4 runs (99 to 102 atoms): 320 to 1,031 s each on 16 vCPUs (AMD EPYC, Intel Xeon)."]}